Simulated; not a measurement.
{"formula": "Mn2PtSe6", "space_group": "C2/m", "property": "phonon spectrum", "method": {"name": "harmonic phonons by finite displacements in r²SCAN+rVV10", "program": "The DFT code for the forces and phonopy 4.13 for the interpolation, with our own scripts for the force constants and sums", "known_error": "In our tests of r²SCAN on magnetic insulators, mostly with a U, the highest optical frequency at Γ, without any longitudinal shift, was typically 1% from the measured one and at worst 35% (17 crystals), and the entropy, which lacks the spins' part, up to 22% too low (4)."}, "notes": ["The force constants are from frozen waves at 6 distinct wavevectors, on a superlattice that is at least 7 Å across. The softest waves were calculated again with more k-points.", "The band gap in r²SCAN+rVV10 is too small for Born charges, so the LO–TO splitting is left out near Γ, and the top of each band of modes may be too low. So may the highest frequency, and any gap between the bands may be too wide or not be real.", "The sums over the modes are given whether or not the crystal survives to each temperature, and leave out anharmonicity, thermal expansion and the spins' part.", "An instability between the calculated wavevectors could be missed, as could a weak one to a uniform strain.", "The Debye temperature is that of a Debye spectrum with the same mean frequency, and can lie far from the usual one, which rests on the sound waves.", "The dispersion's lines are in the reciprocal axes of the conventional cell, and run from Γ up to the wave that doubles the primitive cell. A point with * is interpolated, which is least sure for the lowest branches, and can make a real mode imaginary. On a superlattice under 10 Å across, a low mode with * can be off by half or more, as one was in our test of HfVGe. Without the LO–TO splitting, its longitudinal modes may be too low at ζ = 0, and any interpolated point is less sure.", "Wavevectors q are in the reciprocal axes of the conventional cell.", "The values leave out spin–orbit coupling.", "The remaining notes are on the crystal's structure and ground state.", "The ground state's band edges weren't searched for again with spin–orbit coupling, so its gap with that may be too wide. The ground state's two gaps alone don't show whether spin–orbit coupling has inverted the bands.", "r²SCAN+rVV10 can choose the wrong magnetic order, or give one to a crystal that really has none."], "caution": "Some of these results are doubtful; see the notes after them.", "values": {"has_imaginary_modes": false, "highest_frequency_cm-1": 296, "optical_frequencies_at_gamma_cm-1": [66, 69, 76, 78, 110, 113, 146, 148, 156, 171, 176, 177, 182, 187, 208, 210, 219, 219, 219, 230, 255, 257, 283, 296], "frequencies_at_zone_boundary_cm-1": {"q = (1, 0, 1/2)": [18, 18, 41, 69, 71, 74, 75, 114, 119, 147, 149, 156, 169, 173, 178, 179, 183, 205, 211, 217, 218, 220, 230, 255, 258, 285, 296], "q = (1, 0, 0)": [31, 32, 42, 46, 64, 75, 87, 92, 138, 141, 151, 152, 165, 174, 176, 181, 182, 206, 215, 220, 222, 222, 227, 262, 267, 284, 293], "q = (0, 0, 1/2)": [33, 37, 42, 46, 64, 76, 88, 93, 133, 142, 151, 154, 164, 173, 176, 180, 181, 205, 214, 218, 222, 224, 227, 261, 266, 285, 293], "q = (1/2, 1/2, 0)": [74, 86, 90, 92, 110, 111, 128, 132, 144, 146, 148, 151, 160, 168, 170, 176, 178, 208, 208, 209, 219, 234, 237, 248, 253, 281, 283], "q = (1/2, 1/2, 1/2)": [74, 85, 88, 98, 110, 112, 124, 126, 140, 147, 148, 152, 159, 169, 170, 177, 179, 206, 207, 208, 221, 236, 237, 248, 252, 280, 283]}, "dispersion_cm-1": {"(ζ, 0, 0)": {"ζ = 0": [0, 0, 0, 66, 69, 76, 78, 110, 113, 146, 148, 156, 171, 176, 177, 182, 187, 208, 210, 219, 219, 219, 230, 255, 257, 283, 296], "ζ = 1/2*": [16, 23, 37, 49, 62, 81, 88, 93, 128, 143, 150, 156, 168, 174, 177, 182, 184, 207, 213, 219, 220, 220, 229, 258, 262, 284, 295], "ζ = 1": [31, 32, 42, 46, 64, 75, 87, 92, 138, 141, 151, 152, 165, 174, 176, 181, 182, 206, 215, 220, 222, 222, 227, 262, 267, 284, 293]}, "(0, ζ, 0)": {"ζ = 0": [0, 0, 0, 66, 69, 76, 78, 110, 113, 146, 148, 156, 171, 176, 177, 182, 187, 208, 210, 219, 219, 219, 230, 255, 257, 283, 296], "ζ = 1/2*": [74, 85, 92, 93, 107, 114, 126, 134, 142, 146, 148, 152, 160, 169, 169, 176, 179, 207, 208, 210, 219, 234, 237, 249, 252, 281, 283], "ζ = 1": [31, 32, 42, 46, 64, 75, 87, 92, 138, 141, 151, 152, 165, 174, 176, 181, 182, 206, 215, 220, 222, 222, 227, 262, 267, 284, 293]}, "(0, 0, ζ)": {"ζ = 0": [0, 0, 0, 66, 69, 76, 78, 110, 113, 146, 148, 156, 171, 176, 177, 182, 187, 208, 210, 219, 219, 219, 230, 255, 257, 283, 296], "ζ = 1/4*": [18, 23, 38, 50, 62, 85, 86, 94, 126, 143, 150, 156, 168, 174, 177, 181, 184, 206, 212, 218, 220, 222, 228, 258, 261, 284, 294], "ζ = 1/2": [33, 37, 42, 46, 64, 76, 88, 93, 133, 142, 151, 154, 164, 173, 176, 180, 181, 205, 214, 218, 222, 224, 227, 261, 266, 285, 293]}}, "density_of_states": {"bin_width_cm-1": 20, "percent_of_modes": [0, 2, 4, 6, 10, 5, 6, 14, 14, 4, 9, 10, 7, 5, 4]}, "mean_frequency_cm-1": 167, "mean_frequency_by_element_cm-1": {"Mn": 217, "Pt": 142, "Se": 154}, "debye_temperature_of_the_mean_frequency_K": 320, "widest_gap_cm-1": 9, "branch_groups": [{"branches": 17, "range_cm-1": [0, 187], "kinetic_energy_percent": {"Se": 81, "Pt": 10}}, {"branches": 10, "range_cm-1": [196, 296], "kinetic_energy_percent": {"Mn": 45, "Se": 42, "Pt": 13}}], "zero_point_energy_meV_per_atom": 31.0, "vibrational_free_energy_meV_per_atom": {"50 K": 30, "100 K": 27, "200 K": 7, "298 K": -23, "600 K": -158, "1000 K": -396}, "vibrational_entropy_J_per_K_mol_atoms": {"50 K": 3.6, "100 K": 11.5, "200 K": 24.7, "298 K": 33.8, "600 K": 50.7, "1000 K": 63.3}, "isochoric_heat_capacity_J_per_K_mol_atoms": {"50 K": 7.0, "100 K": 15.7, "200 K": 21.8, "298 K": 23.5, "600 K": 24.6, "1000 K": 24.8}, "isochoric_specific_heat_at_298_K_J_per_g_K": 0.271, "mean_on_site_force_constant_N_per_m": {"Mn": 171, "Pt": 289, "Se": 125}, "rms_displacement_along_one_axis_at_298_K_Å": {"Mn": 0.095, "Pt": 0.083, "Se": 0.097}, "rms_displacement_along_one_axis_at_0_K_Å": {"Mn": 0.043, "Pt": 0.03, "Se": 0.042}, "rms_displacement_by_axis_at_298_K_Å": {"Mn": {"a": 0.102, "b": 0.086, "c": 0.103}, "Pt": {"a": 0.094, "b": 0.07, "c": 0.087}, "Se": {"a": 0.103, "b": 0.091, "c": 0.098}}}, "structure": {"cell": {"a": 15.77, "b": 3.601, "c": 7.211, "beta": 104.14}, "sites": [["Mn", "4i", 0.3316, 0, 0.6649], ["Pt", "2a", 0, 0, 0], ["Se", "4i", 0.1641, 0, 0.0948], ["Se", "4i", 0.1696, 0, 0.5735], ["Se", "4i", 0.4939, 0, 0.7567]], "relaxed_in": "r²SCAN+rVV10", "starting_structure": "a calculated one from the Alexandria database"}, "ground_state": {"method": "r²SCAN+rVV10", "program": "dft", "energy_above_hull_meV_per_atom": 21, "magnetic_order": "antiferromagnetic"}, "notes_on_the_results": {"notes": ["With so small a gap the electrons are smeared by 0.15 eV, as a metal's are, which can put some of them across it.", "The zone's boundary is listed only where a wave doubles the cell. The softest mode there has 60% of its kinetic energy on Se, 26% on Pt and 14% on Mn, and moves the atoms mostly along b.", "The displacements are rough, since they rest on long waves that slide layers, chains or molecules past one another.", "The forces are those of its calculated antiferromagnetic order at 0 K.", "The remaining notes are on the crystal's structure and ground state.", "Calculated moments can open a gap as narrow as this crystal's in one that is really a metal, as r²SCAN's do in TaSe₂, though a real gap may also be wider."]}, "run_times": {"this_property": ["r²SCAN+rVV10 single point, 92 runs (spin-polarised): from 45 s (18 atoms, 144 k-points) to 11 min (36 atoms, 192 k-points) on 16 vCPUs (AMD EPYC), summing to 4.8 h.", "phonopy, phonon spectrum and thermal properties from given force constants (9 atoms): 2 s on 4 vCPUs (AMD EPYC).", "phonopy, phonon density of states from given force constants (9 atoms): 2 s on 4 vCPUs (AMD EPYC).", "phonopy, phonon dispersion from given force constants (9 atoms): 2 s on 4 vCPUs (AMD EPYC).", "Together these used 77 vCPU-hours."]}}